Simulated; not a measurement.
{"formula": "Ra2CuV2F12", "space_group": "P1", "property": "altermagnetism and spin splitting", "method": {"name": "r²SCAN+U (U = 1 eV on V)", "program": "dft", "known_error": "Its classing of a given order agreed with a second analysis for all 137 antiferromagnets in our tests, so it is as sure as the calculated order and structure."}, "notes": ["These values belong to the calculated collinear order, which may well not be the real one, and another order would have others.", "In the calculated order, spins are opposed in all of the Cu–V2 pairs at 3.12 Å and in all of the Cu–V1 pairs at 3.57 Å. An element's sites are numbered as they come in the structure. The real crystal's pattern can be another.", "The values leave out spin–orbit coupling.", "The remaining notes are on the crystal's structure and ground state.", "Nearly all the compounds of Ra from which the hull is built are copies of like elements' compounds, so a missing competing phase is likelier than usual.", "r²SCAN+U can choose the wrong magnetic order, or give one to a crystal that really has none."], "caution": "The crystal's structure or ground state is in some doubt; see the notes after the results.", "values": {"is_altermagnet": false, "largest_spin_moment_within_a_sphere_μB": 1.5}, "structure": {"cell": {"a": 5.369, "b": 7.092, "c": 7.546, "alpha": 64.74, "beta": 70.57, "gamma": 72.73}, "sites": [["Ra", "1a", 0, 0, 0], ["Ra", "1a", 0.4161, 0.5859, 0.5344], ["Cu", "1a", 0.6506, 0.0189, 0.5985], ["V", "1a", 0.2041, 0.295, 0.2708], ["V", "1a", 0.7512, 0.5731, 0.9334], ["F", "1a", 0.0915, 0.409, 0.0063], ["F", "1a", 0.1712, 0.5745, 0.2616], ["F", "1a", 0.2554, 0.0206, 0.2667], ["F", "1a", 0.3052, 0.182, 0.5314], ["F", "1a", 0.4391, 0.7263, 0.8357], ["F", "1a", 0.5387, 0.1315, 0.8035], ["F", "1a", 0.5795, 0.3181, 0.1189], ["F", "1a", 0.6775, 0.697, 0.1262], ["F", "1a", 0.738, 0.8871, 0.4131], ["F", "1a", 0.8405, 0.2919, 0.4104], ["F", "1a", 0.8725, 0.4458, 0.7356], ["F", "1a", 0.9397, 0.8132, 0.7348]], "relaxed_in": "r²SCAN+U (U = 1 eV on V)", "starting_structure": "a guess, made by putting other elements into another crystal's structure, with its cell estimated from like compounds, by learned potentials and a fit to DFT's volumes"}, "ground_state": {"method": "r²SCAN+U", "program": "dft", "energy_above_hull_meV_per_atom": 0, "magnetic_order": "antiferromagnetic"}, "notes_on_the_results": {"notes": ["It isn't an altermagnet, since a translation takes one spin's atoms to the other's, which makes the two spins' bands the same at every k-point. None of the orders that were searched is one.", "The remaining notes are on the crystal's structure and ground state.", "The crystal has moments on Cu, which has no U, and in our tests on such compounds the gap in r²SCAN+U was typically a third of HSE06's."]}}